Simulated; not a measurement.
{"formula": "LaGaTe2", "space_group": "P2_1/m", "property": "lattice thermal conductivity", "of": {"temperature_K": 300}, "method": {"name": "the phonons' Boltzmann equation with three-phonon, four-phonon and isotope scattering, and wave-like tunnelling between branches, on forces from r²SCAN+rVV10", "program": "The DFT code, phono3py 4.13 and FourPhonon 1.3, with our own scripts for the force constants", "known_error": "In our test of r²SCAN near 300 K on 7 crystals with such strongly damped phonons, it was typically a factor of 1.4 from the measured value, and mostly too low."}, "notes": ["The crystal is taken as perfectly ordered, and any mixing of its elements on one kind of site, as in a solid solution, would usually lower the conductivity, and greatly if their masses differ widely.", "The conductivity is a mean over directions, for the perfect lattice as it is at 0 K, whether or not that survives to this temperature.", "The force constants were fitted to the forces in 178 randomly displaced supercells, with Born charges found by perturbation theory with r²SCAN.", "The strongest bonds set the cubic forces' share, which says little of a loosely held atom.", "The carriers' medians are weighted by the heat that each mode carries, and that of the free path needn't be the product of the other two. These medians follow whichever modes still carry the heat, so more scattering can raise them.", "Branches are counted from the lowest at each wavevector.", "The phonons' mesh has 1,485 wavevectors, and a listed mode's share of the heat is that of all its equivalent wavevectors together. The modes nearest Γ also stand for the longer waves that the mesh misses, so their shares, and those of the lowest frequencies, depend on the mesh. The four-phonon rates are sampled at random, so the lifetime and share of a mode that is scattered mostly that way can be far off.", "Tunnelling between branches is in the conductivity, and is left out of the shares of the heat and of the medians.", "Wavevectors q are in the reciprocal axes of the conventional cell.", "The values leave out spin–orbit coupling.", "The remaining notes are on the crystal's structure and ground state.", "The gap in r²SCAN+rVV10 is typically 20 to 30% too narrow, by our tests."], "caution": "Some of these results are doubtful; see the notes after them.", "values": {"conductivity_W_per_m_K": 1.1, "conductivity_by_axis_W_per_m_K": {"a": 1.1, "b": 1.0, "c": 1.1}, "isotopically_pure_conductivity_W_per_m_K": 1.1, "conductivity_in_100_nm_grains_W_per_m_K": 0.77, "conductivity_by_axis_within_one_100_nm_grain_W_per_m_K": {"a": 0.77, "b": 0.75, "c": 0.79}, "frequency_below_which_heat_is_carried_in_100_nm_grains_cm-1": {"50%": 34, "90%": 107}, "percent_of_heat_by_the_lowest_three_branches_in_100_nm_grains": 70, "lattice_thermal_diffusivity_mm2_per_s": 0.79, "isochoric_heat_capacity_MJ_per_m3_K": 1.38, "heat_carriers": {"median_free_path_nm": 33, "median_speed_km_per_s": 2.1, "median_lifetime_ps": 15, "percent_of_heat_capacity_that_carries_half_the_heat": 0.32}, "frequency_below_which_heat_is_carried_cm-1": {"50%": 26, "90%": 89}, "percent_of_heat_by_frequency_cm-1": {"0 to 20": 34, "20 to 40": 39, "40 to 60": 10, "60 to 80": 6, "80 to 100": 4, "100 to 120": 4, "over 120": 4}, "percent_of_heat_by_branch": {"1": 34, "2": 20, "3": 26, "4": 2, "5": 2, "6": 2, "7 to 24": 14}, "modes_that_carry_the_most_heat": [{"branch": 3, "at": "q = (1/11, 0, −1/9)", "equivalent_wavevectors": 2, "frequency_cm-1": 21, "speed_km_per_s": 3.9, "lifetime_ps": 47, "percent_of_heat": 3.3}, {"branch": 3, "at": "q = (0, 0, 1/9)", "equivalent_wavevectors": 2, "frequency_cm-1": 16, "speed_km_per_s": 3.6, "lifetime_ps": 59, "percent_of_heat": 3.1}, {"branch": 1, "at": "q = (0, 1/15, 1/9)", "equivalent_wavevectors": 4, "frequency_cm-1": 12, "speed_km_per_s": 1.8, "lifetime_ps": 120, "percent_of_heat": 3.1}, {"branch": 3, "at": "q = (1/11, 0, 0)", "equivalent_wavevectors": 2, "frequency_cm-1": 21, "speed_km_per_s": 4.0, "lifetime_ps": 35, "percent_of_heat": 2.7}, {"branch": 1, "at": "q = (0, 0, 1/9)", "equivalent_wavevectors": 2, "frequency_cm-1": 9, "speed_km_per_s": 2.1, "lifetime_ps": 150, "percent_of_heat": 2.7}, {"branch": 1, "at": "q = (0, 1/15, 0)", "equivalent_wavevectors": 2, "frequency_cm-1": 11, "speed_km_per_s": 2.1, "lifetime_ps": 110, "percent_of_heat": 2.6}, {"branch": 3, "at": "q = (1/11, 1/15, 0)", "equivalent_wavevectors": 4, "frequency_cm-1": 26, "speed_km_per_s": 3.6, "lifetime_ps": 23, "percent_of_heat": 2.5}, {"branch": 2, "at": "q = (1/11, 0, 0)", "equivalent_wavevectors": 2, "frequency_cm-1": 11, "speed_km_per_s": 2.2, "lifetime_ps": 110, "percent_of_heat": 2.4}], "heat_capacity_weighted_anharmonic_linewidth_percent_of_frequency": 7.9, "that_linewidth_without_four_phonon_scattering_percent": 4.3, "cubic_forces_at_classical_thermal_displacements_percent_of_harmonic": 19, "four_phonon_percent_of_heat_carrying_phonons_scattering": 21, "tunnelling_percent_of_conductivity": 15}, "structure": {"cell": {"a": 6.293, "b": 4.503, "c": 8.839, "beta": 110.32}, "sites": [["La", "2e", 0.1359, 0.25, 0.2919], ["Ga", "2e", 0.2663, 0.25, 0.8125], ["Te", "2e", 0.7043, 0.25, 0.4207], ["Te", "2e", 0.7241, 0.25, 0.9306]], "relaxed_in": "r²SCAN+rVV10", "starting_structure": "a calculated one from the Alexandria database"}, "ground_state": {"method": "r²SCAN+rVV10", "program": "dft", "energy_above_hull_meV_per_atom": 23, "magnetic_order": "none"}, "notes_on_the_results": {"notes": ["The conductivity would be 29% higher without four-phonon scattering, and unchanged in the relaxation-time approximation.", "Our own correction for the longest sound waves, which phono3py's mesh samples poorly, gives 14% of the conductivity.", "The grains' walls are taken to scatter every phonon. The conductivity in grains includes 0.17 W/(m K) of tunnelling, which was calculated again with the walls' scattering added to the modes' widths. The values by axis within one grain include tunnelling.", "Tunnelling isn't calculated again for the mean values without four-phonon scattering and with one isotope of each element, but is held at 0.17 W/(m K).", "By the fitted force constants, the lowest optical mode at Γ is 53 cm⁻¹, moving the atoms mostly along c, with 73% of its kinetic energy on Ga and 21% on La; and the lowest mode of the waves that double the cell, at q = (1/2, 1/2, 0), is 32 cm⁻¹, moving the atoms mostly along c, with 93% of its kinetic energy on Ga. Under 40 cm⁻¹ the fit can be off by tens of cm⁻¹, and can hide a weak instability. A mode can be low because its atoms are heavy, so these shares needn't show which atom is held most loosely.", "At 300 K its phonons are strongly damped. Heat then also shifts their frequencies, which is left out, and can change the value by a third or more.", "A separate calculation of its harmonic spectrum, by frozen waves, found no imaginary mode at its own wavevectors."]}, "run_times": {"this_property": ["Drawing of randomly displaced supercells: 1 s on 4 vCPUs (Intel Xeon).", "r²SCAN+rVV10 single point, 139 runs: from 10 s (24 atoms, 12 k-points) to 4.1 min (40 atoms, 12 k-points) on 4 vCPUs, summing to 91 min.", "r²SCAN+rVV10 single point, 43 runs: from 5 s (24 atoms, 12 k-points) to 45 s (40 atoms, 8 k-points) on 16 vCPUs, summing to 9.6 min.", "r²SCAN DFPT permittivity and Born charges with their ground state (8 atoms, 96 k-points, 288-point k-mesh for the density and further k-points of its own for the field's response): 7.1 min on 4 vCPUs (Intel Xeon 6975P-C).", "phono3py and FourPhonon, phonon Boltzmann transport with three-phonon scattering and randomly sampled four-phonon processes, after a fit of force constants to given forces (8 atoms, 1,485 three-phonon q-points): 8.9 min on 16 vCPUs (AMD EPYC).", "Together these used 11 vCPU-hours."]}}